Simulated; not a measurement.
{"formula": "BaRu2Al9", "space_group": "P6/mmm", "property": "Mössbauer parameters", "of": {"nucleus": "99Ru"}, "method": {"name": "r²SCAN", "program": "dft", "known_error": "In our tests its isomer shifts missed 11 measured ones by 0.06 mm/s on average, of a range of 1.9."}, "notes": ["The parameters are for atoms at rest. Velocities are for the γ ray of 89.4 keV. The coupling is eQVzz, for the excited level's tabulated quadrupole moment Q of +231 mb (Stone, IAEA, INDC(NDS)-0833, 2021).", "The isomer shift is against Ru metal, from the density at the nucleus by a straight line that is fitted to the measured shifts of 11 sites. Four of those are complex ions, which we calculated in salts of our own choice. We haven't compared this nucleus's calculated couplings with measured ones."], "structure": {"cell": {"a": 8.163, "c": 4.018}, "sites": [["Ba", "1a", 0, 0, 0], ["Ru", "2c", "1/3", "2/3", 0], ["Al", "3f", 0.5, 0, 0], ["Al", "6m", 0.2144, 0.4288, 0.5]], "relaxed_in": "r²SCAN", "starting_structure": "a calculated one from the Alexandria database"}, "values": {"sites": {"Ru": {"isomer_shift_mm_per_s": -0.13, "quadrupole_coupling_mm_per_s": 0.15, "Vzz_1e21_V_per_m2": 1.96, "asymmetry": 0, "Vzz_axis": "along c"}}}, "ground_state": {"method": "r²SCAN", "program": "dft", "energy_above_hull_meV_per_atom": 36, "magnetic_order": "none"}, "notes_on_the_results": {"notes": ["By Löwdin's projections, Ru's d orbitals hold 7.78 electrons, and dxy + dx²−y² − (dxz + dyz)/2 − dz² is −0.01, with z along the axis of Vzz. These counts move charge from anions to cations, so they compare only between sites with like neighbours, and to about 0.03 electron. A positive imbalance makes Vzz more positive, but uneven p orbitals, which aren't counted, often outweigh it."]}, "run_times": {"this_property": ["r²SCAN single point with electric field gradients (12 atoms, 1,024 k-points): 7 s on 16 vCPUs (AMD EPYC).", "r²SCAN single point with electric field gradients (12 atoms, 432 k-points): 14 s on 4 vCPUs (AMD EPYC).", "r²SCAN single point (12 atoms, 432 k-points): 12 s on 4 vCPUs (AMD EPYC).", "Together these used 3.6 vCPU-minutes."]}}